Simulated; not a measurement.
{"formula": "LaY3Co2", "space_group": "C2/m", "property": "relaxed structure and formation energy", "method": {"name": "r²SCAN", "program": "dft", "known_error": "On magnetic metals in our tests, it missed measured formation enthalpies by 0.08 eV per atom and volumes by 2% on average. Its competing phases and elements may have used any of our builds. Put on one zero, their energies agreed within 0.13 meV per atom in nine of ten, but about one magnetic run in fifty ended in another state."}, "notes": ["A learned potential took the relaxation's first steps, and DFT finished it. No distortion of lower symmetry was looked for, except any that an order of spins or orbitals brings, so the crystal may be unstable against one.", "The hull is built from a list of measured and predicted phases of these elements, in the same method. Most of those were relaxed by a learned potential and then loosely by DFT, which in a few left the potential's cell as it was.", "In our tests the cohesive energies of 22 transition metals missed by 0.4 eV per atom on average, and a compound carries its elements' errors in proportion.", "The states at the Fermi level are averaged over about 0.1 eV.", "A label such as Y1 counts that element's sites, in the structure's order.", "The formation energy is relative to double hcp La, hcp Y (ferromagnetic in r²SCAN, unlike the real metal; the moments lower that metal by about 40 meV per Y atom) and ferromagnetic fcc Co (lower in r²SCAN than its usual form).", "Our list of phases has no other structure of this formula, so none was compared.", "r²SCAN puts the magnetic metals Cr, Fe and Co too low in energy beside many of their compounds, so one that has been made can seem unstable, most of all where that element is among its competing phases. In our tests, the formation energies of CoSb, Co₂P, Zr₂Co, HfCo₂, FeGe, FeSi and Cr₃Si lay about 0.1 to 0.2 eV per atom above measured ones, but those of Pt's alloys with Cr or Fe (CrPt₃, FePt, FePt₃ and Fe₃Pt) lay about as far below.", "r²SCAN can give a metal moments that are too large, or that the real one lacks, and can choose the wrong order."], "structure": {"cell": {"a": 17.115, "b": 3.727, "c": 12.297, "beta": 125.81}, "sites": [["La", "4i", 0.1588, 0, 0.2541], ["Y", "4i", 0.1535, 0, 0.7494], ["Y", "4i", 0.4134, 0, 0.0587], ["Y", "4i", 0.4175, 0, 0.5504], ["Co", "4i", 0.2349, 0, 0.0413], ["Co", "4i", 0.238, 0, 0.547]], "relaxed_in": "r²SCAN", "before_relaxation": {"source": "a calculated one from the Alexandria database", "space_group": "C2/m", "cell": {"a": 16.785, "b": 3.768, "c": 11.994, "beta": 125.32}, "sites": [["La", "4i", 0.16, 0, 0.2544], ["Y", "4i", 0.1556, 0, 0.7494], ["Y", "4i", 0.4143, 0, 0.0615], ["Y", "4i", 0.418, 0, 0.5523], ["Co", "4i", 0.2344, 0, 0.0419], ["Co", "4i", 0.2391, 0, 0.556]]}}, "values": {"formation_energy_eV_per_atom": -0.016, "energy_above_hull_meV_per_atom": 62, "cohesive_energy_eV_per_atom": 4.31, "band_gap_eV": 0.0, "states_at_fermi_level_per_eV_per_atom": 0.74, "unenhanced_sommerfeld_coefficient_mJ_per_K2_per_mol_of_atoms": 1.73, "density_g_per_cm3": 5.47, "volume_Å3_per_atom": 26.5, "magnetic_order": "ferrimagnetic", "kind_of_order_is_decided_in_this_method": true, "net_moment_μB_per_formula_unit": 0.69, "dimensions_of_bonding": 3, "is_polar": false, "nearest_neighbours_Å": {"Co–Co": 2.32, "La–Co": 2.74, "Y–Co": 2.79}, "neighbours": {"La": "4 Co (2 at 2.74, 1 at 3.02 and 1 at 3.54 Å), 2 La at 3.73 Å and 9 Y at 3.74 to 3.88 Å", "Y1": "4 Co (2 at 2.83, 1 at 3.00 and 1 at 3.53 Å), 9 Y at 3.65 to 3.80 Å and 2 La at 3.74 Å", "Y2": "3 Co (2 at 2.79 and 1 at 2.93 Å), 7 Y at 3.68 to 3.99 Å and 4 La (2 at 3.77 and 2 at 3.88 Å)", "Y3": "3 Co (2 at 2.87 and 1 at 3.05 Å), 7 Y at 3.65 to 3.77 Å and 3 La (1 at 3.74 and 2 at 3.82 Å)", "Co1": "2 Co at 2.32 Å (107° apart), 6 Y at 2.79 to 3.00 Å and 1 La at 3.54 Å", "Co2": "2 Co at 2.35 Å (105° apart), 3 La (2 at 2.74 and 1 at 3.02 Å) and 4 Y (2 at 2.87, 1 at 3.05 and 1 at 3.53 Å)"}, "lowest_mixture_of_other_formulas": [{"formula": "YCo", "space_group": "R-3m", "share_of_atoms": 0.583, "formation_energy_eV_per_atom": -0.116, "structure_is_from": "the Materials Project"}, {"formula": "La4Co", "space_group": "I4_1/amd", "share_of_atoms": 0.208, "formation_energy_eV_per_atom": -0.05, "structure_is_from": "Alexandria"}, {"formula": "Y", "share_of_atoms": 0.208}], "energy_above_that_mixture_meV_per_atom": 62}, "run_times": {"relaxation_and_ground_state": ["The learned potential PET-OMat, first guess at the structure, which DFT may not use (12 atoms): 10 s on 4 vCPUs (AMD EPYC).", "r²SCAN single point (12 atoms, 36 k-points, spin-polarised): 6.6 min on 4 vCPUs (AMD EPYC).", "r²SCAN single point (24 atoms, 96 k-points, spin-polarised, light settings): 9.3 min on 32 vCPUs (AMD EPYC).", "r²SCAN single point, 3 runs (24 atoms, 96 k-points, spin-polarised, light settings): 3.5 to 4.9 min each on 16 vCPUs, summing to 13 min.", "r²SCAN relaxation, 2 runs (12 atoms, spin-polarised): 50 s (120 k-points, 5 steps) and 94 s (144 k-points, 8 steps) on 16 vCPUs (AMD EPYC).", "r²SCAN single point, 25 runs: from 10 s (12 atoms, 192 k-points, light settings) to 3.3 min (24 atoms, 96 k-points, spin-polarised, light settings) on 16 vCPUs (AMD EPYC), summing to 38 min.", "r²SCAN single point with band energies (12 atoms, 300 k-points, bands at 232 k-points, spin-polarised): 86 s on 16 vCPUs (AMD EPYC).", "Together these used 20 vCPU-hours."]}}